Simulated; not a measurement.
{"formula": "SrCaLaBiO6", "space_group": "P-4n2", "property": "spin–orbit splittings at the band edges", "method": {"name": "r²SCAN with spin–orbit coupling", "program": "dft", "known_error": "In our tests on 11 semiconductors with no atom heavier than tellurium, r²SCAN's split-off energies were typically 5% under the measured ones (in Carrier and Wei, arXiv:cond-mat/0403409), while its gaps are usually too narrow, and its spin splittings have had only one test against measurement (Sakano et al., arXiv:1205.3005)."}, "notes": ["The bands, and so the gap, were made self-consistent with spin–orbit coupling, with no atom moved.", "The remaining notes are on the crystal's structure and ground state.", "The gap in r²SCAN is typically 20 to 30% too narrow, by our tests."], "structure": {"cell": {"a": 5.896, "c": 8.542}, "sites": [["Sr", "2c", 0, 0.5, 0.25], ["Ca", "2a", 0, 0, 0], ["La", "2d", 0, 0.5, 0.75], ["Bi", "2b", 0, 0, 0.5], ["O", "4e", 0, 0, 0.2578], ["O", "8i", 0.1598, 0.3159, 0.5117]], "relaxed_in": "r²SCAN", "starting_structure": "a calculated one from the Alexandria database"}, "values": {"r²SCAN_gap_without_the_coupling_eV": 3.05, "r²SCAN_gap_with_the_coupling_eV": 3.08, "valence_top_at": "Γ", "conduction_bottom_at": "Γ", "valence_spin_splitting_meV": 0, "conduction_spin_splitting_meV": 0, "conduction_spin_splitting_coefficient_α_eV_Å": "under 0.05"}, "ground_state": {"method": "r²SCAN", "program": "dft", "energy_above_hull_meV_per_atom": 88, "magnetic_order": "none"}, "notes_on_the_results": {"notes": ["Without the coupling, neither edge is a threefold level that lies clear of the other bands, so no split-off energy is given.", "Spins at the valence edge: the band's two branches lie within 1 meV of each other. At Γ the level is fourfold, or nearly, so no one linear coefficient describes it.", "Spins at the conduction edge: the band's two branches lie within 1 meV of each other. Near Γ they have no splitting that is linear in k, or one with a coefficient under 0.05 eV Å.", "The remaining notes are on the crystal's structure and ground state.", "The crystal lies 88 meV per atom above another structure of this formula, one from the Materials Project in space group Pc."]}, "run_times": {"this_property": ["r²SCAN+SOC single point with band energies (20 atoms, 36 k-points, with a search for the band edges over many further k-points): 61 s on 16 vCPUs (AMD EPYC)."]}}